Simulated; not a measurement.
{"step": "CH2NH* → CHNH* + H*", "face": "TiSi(210)", "about": "Part of a network of reactions for the thermal atomic layer deposition of TiSi on itself. The slab was cut from the crystal at rev-vdW-DF2's lattice (a = 6.520, b = 3.632, c = 4.994 Å), and is 8.2 Å thick, with its lowest 56% of atoms held and Si outermost. In rev-vdW-DF2 it had the lowest surface energy of 38 endings of 9 low-index faces that aren't polar, each in its smallest cell, at chemical potentials midway between those of the film's equilibria with its two neighbouring solids. In rev-vdW-DF2's tests of this slab with Cl, CO and an adatom, a finer k-mesh than the energies' moved an energy of adsorption by up to 0.005 eV (0.3%), a wider cell (where the site was the same) by 0.006 eV (0.4%), and more held layers by 0.03 eV (1.6%), where the percentages are of those energies' mean size.", "method": "Plane-wave PAW DFT in our DFT code. rev-vdW-DF2 made the structures and vibrations, from starts that learned potentials proposed, and r²SCAN+rVV10, optB88-vdW and RPBE are single points on those structures. optB88-vdW is close kin to rev-vdW-DF2, so their agreement shows little, and RPBE has no dispersion, so it binds large fragments too weakly. A star marks what is adsorbed. Each fragment is alone in its cell on a clean face, where a film that grows is crowded and rough. Energies are electronic, with no zero-point energy unless they say so. The slab is Ti32Si32, with its lowest 36 atoms held, in a cell of 0.97 nm² by 25 Å, with a dipole correction. Its k-mesh is 2×2 shifted for structures and 3×3 shifted for energies, which are extrapolated from a Gaussian smearing of 0.2 eV. Each energy had a search for lower electronic states. rev-vdW-DF2's also tested for a magnet, and the other methods have spin only where it found one. Wavenumbers are with the slab held still, so by the reduced mass the stretch of a bond to one of its atoms is too low, by up to about half where that atom is much the lighter. Reactants and products are each at their lowest found, and apart, from runs that aren't among those timed here. Free molecules and solids were relaxed in rev-vdW-DF2 too, in cells and meshes of their own, and each method has one cutoff for them and the slab. Atoms count as bonded within 1.22 times the sum of their covalent radii plus 0.1 Å, and hollows of different stacking aren't told apart.", "search": "The learned potential PET-MAD began 18 scans and 40 guesses with the bonds half made, and refined the lowest, which it also tried at 24 other places. Another learned potential climbed from 32 copies of the lowest tops. DFT tried 3 of the lowest paths, and a lower one may exist. Moves between sites and conformers are taken to be faster than the step. One calculator jumped between all these structures, which is the likely cause of any warning on its trajectory's energy.", "known_errors": ["Against 15 barriers of small molecules on Ru, Rh, Ir and NiAl, derived from measurements (three are those of functionals that match molecular beams, one of them RPBE), the mean absolute error was 0.41 eV (46% of the mean size) in rev-vdW-DF2, 0.50 (55%) in r²SCAN+rVV10, 0.35 (39%) in optB88-vdW and 0.16 (18%) in RPBE. On average rev-vdW-DF2 put the 7 from the gas 0.56 eV (77%) too low, the 5 splittings on the surface 0.29 eV (31%) too low and the 3 recombinations 0.28 eV (22%) too high. In rev-vdW-DF2, 29 differences between them of over 0.2 eV (0.87 on average) were 58% off, and 86% had the right sign. So rev-vdW-DF2 missed our pass mark (0.2 eV and 25%, with differences under 50% off and 85% right in sign). RPBE met it. Trends between faces are barely tested. No measured case had a halogen, a precursor or a large ligand, or was on Mo or a silicide.", "A random 162 steps were searched again on PET-MAD alone, about three times as hard and from another seed. In rev-vdW-DF2 its top was over 0.1 eV lower (about 14% of a typical barrier) in 24, and that much higher in 11. Only 10 of the lower ones were converged saddles that lead to the products, and those were at most 0.5 eV lower.", "As a test of the program alone, VASP made r²SCAN+rVV10 single points on the same structures for 1099 steps of smaller fragments without spin. Its barriers differed from our DFT code's by a mean 0.004 eV (0.6% of their mean size), and by at most 0.03."], "outcome": "The top is a saddle that was converged on DFT's forces, with a negative curvature along its mode. DFT relaxations from its two sides gave the structures before and after it. Those could stop at 0.05 eV/Å, so either may be a shelf and no true minimum.", "top_above_the_reactants_eV": {"rev-vdW-DF2": 0.66, "r²SCAN+rVV10": 0.7, "optB88-vdW": 0.67, "RPBE": 0.7, "range": "0.04 eV, 6% of their mean size (0.04 eV without RPBE)"}, "top_above_the_free_molecule_eV": {"rev-vdW-DF2": -1.04, "r²SCAN+rVV10": -1.06, "optB88-vdW": -0.93, "RPBE": -0.07, "range": "0.99 eV, 128% of their mean size (0.13 eV without RPBE)", "signs": "agree"}, "reaction_energy_eV": {"rev-vdW-DF2": 0.13, "r²SCAN+rVV10": 0.12, "optB88-vdW": 0.1, "RPBE": 0.18, "range": "0.08 eV, 60% of their mean size (0.03 eV without RPBE)", "signs": "agree"}, "rates": {"about": "By transition-state theory, at kT/h over the highest in free energy of the top and the two sides, with no tunnelling, diffusion or count of equivalent paths. Where two fragments meet, a constant is per site, and is to be multiplied by both coverages. The adsorbate's atoms vibrate harmonically on a rigid slab, with imaginary modes and those under 50 cm⁻¹ raised to that, which understates the entropy of what is loosely bound.", "°C": [200, 300, 400], "forward": {"rev-vdW-DF2_zero_point_change_to_the_top_eV": -0.14, "rev-vdW-DF2_prefactor_over_the_top_at_300_°C_per_s": "9.1e+12", "log10_rate_constant_per_s": {"rev-vdW-DF2": [7.4, 8.5, 9.2], "r²SCAN+rVV10": [7.0, 8.1, 8.9], "optB88-vdW": [7.2, 8.3, 9.0], "RPBE": [7.0, 8.1, 8.8], "range": [0.4, 0.4, 0.4], "range_without_RPBE": [0.4, 0.4, 0.3]}}, "backward": {"rev-vdW-DF2_zero_point_change_to_the_top_eV": -0.03, "rev-vdW-DF2_prefactor_over_the_top_at_300_°C_per_s": "9.5e+12", "log10_rate_constant_per_s": {"rev-vdW-DF2": [7.7, 8.7, 9.3], "r²SCAN+rVV10": [7.2, 8.2, 9.0], "optB88-vdW": [7.1, 8.2, 8.9], "RPBE": [7.7, 8.6, 9.3], "range": [0.6, 0.5, 0.4], "range_without_RPBE": [0.6, 0.5, 0.4]}}, "from_the_gas": {"about": "Of an ideal gas that is trapped at every collision, and then either leaves or takes this step, on 15 sites a nm².", "collisions_per_site_and_s_at_10_Pa": [15000.0, 14000.0, 13000.0], "log10_chance_per_collision": {"rev-vdW-DF2": [0.0, 0.0, 0.0], "r²SCAN+rVV10": [0.0, 0.0, 0.0], "optB88-vdW": [0.0, 0.0, 0.0], "RPBE": [-3.3, -3.6, -3.7], "range": [3.3, 3.6, 3.7], "range_without_RPBE": [0.0, 0.0, 0.0]}}}, "in_rev-vdW-DF2": {"apart": {"CH2NH*": "C to 2 Ti; H to 1 Ti; N to 1 Si and 1 Ti", "CHNH*": "C to 1 Si and 1 Ti; N to 2 Ti", "H*": "H to 1 Si and 2 Ti"}, "along_the_path": {"before": {"eV_against_the_top_on_the_structures_mesh": -0.57, "parting_C1–H2_Å": 1.1, "bonded": "C to 1 Si; N to 2 Ti"}, "top": {"eV_against_the_top_on_the_structures_mesh": 0.0, "parting_C1–H2_Å": 1.6, "bonded": "C to 1 Si and 1 Ti; H to 1 Ti; N to 2 Ti"}, "after": {"eV_against_the_top_on_the_structures_mesh": -0.28, "parting_C1–H2_Å": 2.26, "bonded": "C to 1 Si and 1 Ti; H to 1 Si and 2 Ti; N to 2 Ti"}}, "at_the_top": {"bonds_to_the_slab_Å": {"C1–Si(s)": [1.93], "C1–Ti(s)": [2.26], "H2–Ti(s)": [1.82], "N4–Ti(s)": [2.09, 2.29]}, "own_bonds_Å": {"C1–H3": 1.1, "C1–N4": 1.39, "N4–H5": 1.03}, "bader_charge_e": -1.39, "bader_charges_e": {"C1": -0.34, "H2": -0.25, "H3": 0.06, "N4": -1.22, "H5": 0.36}, "work_function_eV": {"clean": 4.59, "with_it": 4.09}, "d_band_centre_of_the_bonded_atoms_when_clean_eV": 1.05, "largest_move_of_a_slab_atom_Å": 0.25, "wavenumbers_cm-1": "938i 239 270 402 412 548 638 730 916 1077 1147 1274 1516 2974 3327", "structure_Å": "C1 0.00 0.00 1.22; H2 1.38 -0.57 0.66; H3 0.47 0.04 2.21; N4 -1.13 -0.79 1.03; H5 -1.25 -1.58 1.67; Ti(s) 0.32 -1.18 -0.69; Si(s) -0.25 1.53 0.07; Ti(s) -2.50 -0.01 -0.34"}}, "notes": ["No barrier was sought between the gas and its adsorbed state."], "run_times": ["a search for a fragment's poses with the learned potential PET-MAD (69 atoms): 153 s on 16 vCPUs (Intel Xeon).", "a search for a step's saddles with the learned potential PET-MAD (69 atoms): 712 s on 16 vCPUs (AMD EPYC).", "rev-vdW-DF2 search for a saddle and its ends in our DFT code, with the learned potential PET-MAD choosing the steps (69 atoms): 504 s on 16 vCPUs (AMD EPYC).", "rev-vdW-DF2 relaxation of a slab in our DFT code (64 atoms): 52 s on 16 vCPUs (Intel Xeon).", "rev-vdW-DF2 single point on a slab in our DFT code, with a search for lower electronic states, 3 runs (64 to 69 atoms): 60 to 227 s each on 16 vCPUs (AMD EPYC, Intel Xeon).", "r²SCAN+rVV10 single point on a slab in our DFT code, with a search for lower electronic states, 2 runs (64 to 69 atoms): 149 to 346 s each on 16 vCPUs (Intel Xeon).", "optB88-vdW single point on a slab in our DFT code, with a search for lower electronic states, 2 runs (64 to 69 atoms): 72 to 101 s each on 16 vCPUs (AMD EPYC, Intel Xeon).", "RPBE single point on a slab in our DFT code, with a search for lower electronic states, 2 runs (64 to 69 atoms): 23 to 32 s each on 16 vCPUs (AMD EPYC, Intel Xeon).", "searches for saddles and their ends with a learned potential, and not DFT (69 atoms): 19 s on one shared H100.", "rev-vdW-DF2 force constants of an adsorbate by finite differences in our DFT code (69 atoms): 831 s on 16 vCPUs (Intel Xeon)."]}